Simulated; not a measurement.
{"formula": "K2NpTaO6", "space_group": "Fm-3m", "property": "relaxed structure and formation energy", "method": {"name": "r²SCAN+U (U = 1 eV on Np)", "program": "dft", "known_error": "On 18 oxides and halides of Np and Pu in our tests, each left out of the fit of its elements' energies, it missed measured formation enthalpies by 0.04 eV per atom on average, but, partly against estimated enthalpies, it put some halides 0.05 to 0.27 too low."}, "notes": ["A learned potential took the relaxation's first steps, and DFT finished it. No distortion of lower symmetry was looked for, except any that an order of spins or orbitals brings, so the crystal may be unstable against one.", "The values with spin–orbit coupling rest on a further run, with no atom moved and the spins started along c. All the others leave it out.", "The hull is built from a list of measured and predicted phases of these elements, in the same method. Most of those were relaxed by a learned potential and then loosely by DFT, which in a few left the potential's cell as it was.", "The energies of the metals with a U, and of O₂, F₂ and Cl₂, each have a shift that is fitted to measured formation enthalpies.", "The formation energy is relative to bcc K, Np's fitted energy, bcc Ta and O₂'s fitted energy.", "Our list of phases has no other structure of this formula, so none was compared.", "The moments on neptunium are the spins alone, without the orbital moment, which opposes the spin and is usually as large or larger. The real moments on neptunium, and their order, may be quite different, or they may vanish.", "Neptunium has no stable isotope, so this crystal is radioactive.", "Its gap is called direct or indirect in the zone of the magnetic cell, which is twice as large as the crystal's primitive cell and folds its bands.", "The formation energy isn't corrected for spin–orbit coupling.", "In our tests on NpO₂ and PuO₂, the gap in r²SCAN+U was 0.9 to 1.4 eV too narrow (against the measured gaps in McCleskey et al., J. Appl. Phys. 113, 013515, 2013).", "With spin–orbit coupling a gap in r²SCAN+U is usually too narrow, so it needn't be nearer the real one than the gap without.", "r²SCAN+U can choose the wrong magnetic order, or give one to a crystal that really has none."], "caution": "Some of these results are doubtful; see the notes after them.", "structure": {"cell": {"a": 8.279}, "sites": [["K", "8c", 0.25, 0.25, 0.25], ["Np", "4a", 0, 0, 0], ["Ta", "4b", 0.5, 0.5, 0.5], ["O", "24e", 0.2593, 0, 0]], "relaxed_in": "r²SCAN+U (U = 1 eV on Np)", "before_relaxation": {"source": "a calculated one from the Alexandria database", "space_group": "Fm-3m", "cell": {"a": 8.336}, "sites": [["K", "8c", 0.25, 0.25, 0.25], ["Np", "4a", 0, 0, 0], ["Ta", "4b", 0.5, 0.5, 0.5], ["O", "24e", 0.2583, 0, 0]]}}, "values": {"formation_energy_eV_per_atom": -2.957, "energy_above_hull_meV_per_atom": 35, "band_gap_eV": 1.43, "gap_is_direct": false, "least_direct_gap_eV": 1.44, "density_g_per_cm3": 6.93, "volume_Å3_per_atom": 14.18, "magnetic_order": "antiferromagnetic", "kind_of_order_is_decided_in_this_method": true, "net_moment_μB_per_formula_unit": 0.0, "band_gap_with_spin_orbit_eV": 1.17, "dimensions_of_bonding": 3, "is_polar": false, "nearest_neighbours_Å": {"Ta–O": 1.99, "Np–O": 2.15, "K–O": 2.93}, "neighbours": {"K": "12 O at 2.93 Å [KO₁₂ cuboctahedron]", "Np": "6 O at 2.15 Å [NpO₆ octahedron]", "Ta": "6 O at 1.99 Å [TaO₆ octahedron]", "O": "1 Ta at 1.99 Å, 1 Np at 2.15 Å and 4 K at 2.93 Å"}, "shortest_distances_of_other_pairs_Å": {"K–Np": 3.58, "K–Ta": 3.58}, "lowest_mixture_of_other_formulas": [{"formula": "KTaO3", "space_group": "Pm-3m", "share_of_atoms": 0.5, "formation_energy_eV_per_atom": -3.017, "structure_is_from": "the Materials Project"}, {"formula": "K2NpO4", "space_group": "I4/mmm", "share_of_atoms": 0.35, "formation_energy_eV_per_atom": -2.67, "structure_is_from": "the Materials Project"}, {"formula": "NpO2", "space_group": "Fm-3m", "share_of_atoms": 0.15, "formation_energy_eV_per_atom": -3.662, "structure_is_from": "the Materials Project"}], "energy_above_that_mixture_meV_per_atom": 35}, "notes_on_the_results": {"notes": ["Through its 6 O, Np shares corners with 6 Ta. Through its 6 O, Ta shares corners with 6 Np. That count leaves out K.", "An order of the f orbitals strains the crystal by up to 0.5%, which is averaged out in the structure that is given.", "Occupations of the f shells' natural orbitals, out of 1 for each spin, with U = 1 eV on Np: Np, majority 1.00, 0.99, 0.27 × 2, 0.17, 0.11 × 2 and minority 0.17 × 3, 0.09 × 2, 0.06, 0.00. These 5f orbitals are found without spin–orbit coupling, which would mix them, so the real states are combinations of them.", "The electrons with a U may settle in several states, and this is the lowest that a search found in this cell. The orbitals with a U have less symmetry than the starting structure, and the atoms were free to follow."]}, "run_times": {"relaxation_and_ground_state": ["The learned potential PET-OMat, first guess at the structure, which DFT may not use (10 atoms): 8 s on 4 vCPUs (Intel Xeon).", "r²SCAN+U single point, 15 runs: from 6 s (10 atoms, 4×4×4 k-mesh, light settings) to 47 s (10 atoms, 4×4×4 k-mesh, spin-polarised) on 4 vCPUs (Intel Xeon), summing to 5.5 min.", "r²SCAN+U single point (20 atoms, 200 k-points, spin-polarised): 15 s on 16 vCPUs (AMD EPYC).", "r²SCAN+U search for the lowest filling of the orbitals, 3 runs (16 k-points, spin-polarised, light settings): from 11 s (20 atoms) to 1.7 min (10 atoms) on 4 vCPUs (Intel Xeon), summing to 2.1 min.", "r²SCAN+U relaxation, 3 runs (10 atoms, 4×4×4 k-mesh, spin-polarised): from 49 s (6 steps) to 2.1 min (7 steps) on 4 vCPUs (Intel Xeon), summing to 4.0 min.", "r²SCAN+U relaxation, 2 runs (10 atoms, spin-polarised, 2 steps): 27 s (400 k-points) and 29 s (320 k-points) on 16 vCPUs (Intel Xeon).", "r²SCAN+U single point with band energies, 2 runs (20 atoms, 200 k-points, spin-polarised): 27 s (bands at 39 k-points) and 30 s (bands at 6 k-points) on 16 vCPUs (Intel Xeon).", "r²SCAN+U single point with band energies (20 atoms, 25 k-points, bands at 10 k-points, spin-polarised): 16 s on 4 vCPUs (AMD EPYC).", "r²SCAN+U+SOC single point with band energies, 2 runs (20 atoms, 25 k-points): 88 s (bands at 10 k-points) and 6.9 min (with a search for the band edges over many further k-points) on 16 vCPUs (Intel Xeon).", "Together these used 3.6 vCPU-hours."]}}